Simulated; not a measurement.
{"formula": "Ti2TeS3", "space_group": "Pm", "property": "Bader charges", "method": {"name": "r²SCAN+rVV10, with Bader's analysis of the density", "program": "our DFT code", "known_error": "In our tests on over 100 crystals, our DFT code's and VASP's mean charges of an element differed by 0.01 e in the median, and by about 0.3 e at most, in perchlorates, where our DFT code's match a calculation with all the electrons."}, "notes": ["Sites are numbered by element in the order of the structure's list, and are given only where an element's atoms differ by 0.05 e or more.", "A Bader charge is not an oxidation state: in a salt it's usually smaller, and in an alloy it also counts how the atoms share the space.", "Our own script averages the atoms' charges, and gives any maximum of the density on a bond between two like atoms of a non-metal or metalloid to those atoms.", "Electrons between the atoms, as in an electride, count as an atom's unless the density has a maximum there.", "The values leave out spin–orbit coupling."], "values": {"mean_charges_e": {"Ti": 1.74, "Te": -0.52, "S": -0.99}, "charges_of_unlike_sites_e": {"Ti1": 1.79, "Ti2": 1.7}, "mean_basin_volumes_Å3": {"Ti": 9.2, "Te": 33.5, "S": 26.2}}, "structure": {"cell": {"a": 6.074, "b": 3.451, "c": 6.22, "beta": 89.69}, "sites": [["Ti", "1a", 0, 0, 0], ["Ti", "1b", 0.4778, 0.5, 0.0045], ["Te", "1a", 0.6595, 0, 0.6991], ["S", "1a", 0.3215, 0, 0.2223], ["S", "1b", 0.1564, 0.5, 0.7723], ["S", "1b", 0.8163, 0.5, 0.2075]], "relaxed_in": "r²SCAN+rVV10", "starting_structure": "a calculated one from the Open Quantum Materials Database"}, "ground_state": {"method": "r²SCAN+rVV10", "program": "our DFT code", "energy_above_hull_meV_per_atom": 44, "magnetic_order": "none"}, "run_times": {"this_property": ["Our DFT code, r²SCAN+rVV10 single point with Bader charges (6 atoms, 640 k-points): 14 s on 16 vCPUs (AMD EPYC)."]}}